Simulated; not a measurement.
{"formula": "CaMn2Al9", "space_group": "P6/mmm", "property": "magnetocrystalline anisotropy and orbital moments", "method": {"name": "r²SCAN with spin–orbit coupling, in the projected form, by second variation, summed by tetrahedra", "program": "dft", "known_error": "On 20 ferromagnetic metals in our tests, given their measured structures and orders, it had the measured easy direction for 16 and the anisotropy constant within a factor of two for 10, but another order can reverse its sign. r²SCAN has no unique form for spins that can tilt. On 60 random magnets with small cells, in the DFT code but with smearing, older PAW data and coarser k-meshes, the spin–orbit part in its multicollinear form, which we trust less, differed from the projected form's by a median of 21%, and had the other sign for 6. In the projected form, second variation came within 10% of self-consistent runs for 56 of the 58 of those that had both."}, "notes": ["These values belong to the calculated collinear order, which may well not be the real one, and another order would have others.", "The anisotropy is for 0 K, and includes the dipolar energy. We haven't tested the orbital moments against measurements.", "An element's sites are numbered as they come in the structure.", "The remaining notes are on the crystal's structure and ground state.", "r²SCAN can give a metal moments that are too large, or that the real one lacks, and can choose the wrong order."], "values": {"anisotropy_constant_MJ_per_m3": 0.041, "anisotropy_energy_meV_per_magnetic_atom": 0.026, "easy_axis": "c", "hard_axis": "a", "direction_is_clear_of_the_k_point_error": true, "orbital_moments_μB": {"spins along c": {"Mn": 0.013}, "spins along [120]": {"Mn": 0.021}}}, "structure": {"cell": {"a": 8.678, "c": 3.036}, "sites": [["Ca", "1a", 0, 0, 0], ["Mn", "2c", "1/3", "2/3", 0], ["Al", "3f", 0.5, 0, 0], ["Al", "6m", 0.1902, 0.3804, 0.5]], "relaxed_in": "r²SCAN", "starting_structure": "a calculated one from the Alexandria database"}, "ground_state": {"method": "r²SCAN", "program": "dft", "energy_above_hull_meV_per_atom": 88, "magnetic_order": "antiferromagnetic"}, "notes_on_the_results": {"notes": ["In the calculated order, spins are parallel out to 3.04 Å, and opposed in 2/3 of the Mn–Mn pairs at 5.01 Å and in 2/3 at 5.86 Å. The real crystal's pattern can be another.", "Spin–orbit coupling is added to the collinear state by second variation. In r²SCAN the spin moments within atomic spheres are Mn ±2.50; Al1 ±0.04 and 0.00; Al2 ±0.04 and 0.00 μB.", "The easiest direction is c. Spins along [120] cost 0.0256 meV per magnetic atom more, and along a, the hardest, 0.0642. The barrier between the first two is K = 0.041 MJ/m³, to within about 0.002 from the k-points and how they are summed. The order has less symmetry than the crystal, and this is for the domain whose spins are reversed by the shortest step along [110] and kept by that along a.", "In meV per magnetic atom, the energy along [120] less that along c is made of −0.0095 from spin–orbit coupling in second variation with smearing, −0.0016 from removing the smearing and +0.0367 from the dipolar fields between the atoms (without a sample's shape). Half the change in each element's spin–orbit energy is Ca −0.0003, Mn −0.0134, Al +0.0051. That splits what two elements cause together equally between them, and would add up to the first part if second order were exact.", "Orbital moments are means over a site's atoms, projected on orthogonalised (Löwdin) atomic orbitals, in second variation, and positive where parallel to the atom's spin.", "The dipolar part is summed over the spin density of the run without spin–orbit coupling. It leaves out each atom's field on itself, taking an atom to be all the points that lie nearest to it. With touching spheres as the atoms, it would be +0.0362 meV per magnetic atom, in place of +0.0367.", "In its projected form, r²SCAN sees the spin density only along the direction that is being tested, so a tilt of the spins away from that direction has no exchange field.", "The finest k-mesh has 960 points. The directions' energies are summed on it by tetrahedra, which have no smearing but converge more slowly with the k-mesh. The density, the spin and orbital moments and the elements' shares have a Gaussian smearing of 0.1 eV. The PAW data and the cutoff, of 528 eV, are the defaults of the DFT code.", "The remaining notes are on the crystal's structure and ground state.", "Another structure of this formula, one built by analogy with a form of CaCo₂Al₉, in space group P6/mmm too, with much the same sites but 9% larger in volume, lies 7 meV per atom below the crystal."]}, "run_times": {"this_property": ["r²SCAN single point (24 atoms, 120 k-points, spin-polarised): 38 s on 8 vCPUs (Intel Xeon).", "NumPy and SciPy, dipolar sum over the spin density: 16 s on 8 vCPUs (Intel Xeon).", "r²SCAN single point with force-theorem magnetic anisotropy, continued from the converged state (24 atoms, 120 k-points, 960-point k-mesh for the non-self-consistent bands, spin-polarised): 5.1 min on 8 vCPUs (Intel Xeon).", "Together these used 48 vCPU-minutes."]}}